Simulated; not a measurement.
{"formula": "LaPt3AuB", "space_group": "P6/mmm", "property": "orbital make-up of the electronic states", "method": {"name": "r²SCAN, with Löwdin's projections of the states", "program": "our DFT code", "known_error": "In our tests on 61 crystals, our DFT code and VASP agreed within 0.05 eV on a centre and 1 point on a share nine times in ten, but another choice of orbitals often changes a share by 10 to 60% of itself, and typically moves a centre by 0.1 eV, or by 0.3 for an early metal's d and 0.7 for a metal's p."}, "notes": ["Our DFT code projects the states on free atoms' orbitals, made orthogonal by Löwdin's method, and our own script averages over energy, so counts and shares are approximate.", "A shell's centre is the mean energy of the middle 80% of its filled states, over all its element's atoms, and its marks are the means around their 10% and 90% points. Its count includes its share of the bonds, so a formally empty shell has one too.", "Energies are from the Fermi level, and states are counted down to −12 eV, or −17 for La 5d and B 2p. A shell may have gaps between its marks, so its centre is a mean and needn't be a level. Weight in a distant band can pull a mark far out, and the centre too.", "Densities of states are of both spins, and are converged to about 5%, except beside narrow peaks and in dips. Those at the Fermi level are averaged over about 0.1 eV, so beside a steep edge they take in its tail.", "The rest of the states lies in shells that aren't named, such as most elements' outer s, or in no orbital, as between the atoms. Most metals' empty p shells aren't projected on, so their neighbours' counts and shares take in part of that weight.", "The d shell of La is wide enough to take in part of the neighbours' states, so its weight in the filled states and at the Fermi level can be too high.", "The f shell of La is empty in the free atom, so its count is mixed in from other states, and its weight in the filled states and at the Fermi level depends much on the projection.", "These states are calculated without spin–orbit coupling, which would split Au 5d and Pt 5d."], "structure": {"cell": {"a": 5.567, "c": 7.672}, "sites": [["La", "1a", 0, 0, 0], ["La", "1b", 0, 0, 0.5], ["Pt", "6i", 0.5, 0, 0.3049], ["Au", "2c", "1/3", "2/3", 0], ["B", "2d", "1/3", "2/3", 0.5]], "relaxed_in": "r²SCAN", "starting_structure": "a calculated one, made by putting other elements into a structure from the Materials Project or the Crystallography Open Database and relaxing it with the learned potential PET-OMat"}, "values": {"filled_shells": {"La 5d": {"electrons_per_atom": 2.0, "centre_eV": -3.61, "lower_mark_eV": -7.1, "upper_mark_eV": -0.5}, "La 4f": {"electrons_per_atom": 0.2, "centre_eV": -2.87, "lower_mark_eV": -5.8, "upper_mark_eV": -0.3}, "Pt 5d": {"electrons_per_atom": 8.9, "centre_eV": -4.01, "lower_mark_eV": -6.6, "upper_mark_eV": -1.9}, "Au 5d": {"electrons_per_atom": 9.6, "centre_eV": -4.76, "lower_mark_eV": -6.2, "upper_mark_eV": -2.7}, "B 2p": {"electrons_per_atom": 2.5, "centre_eV": -5.41, "lower_mark_eV": -7.9, "upper_mark_eV": -1.3}}, "states_at_the_fermi_level_per_eV_per_atom": 0.37, "mean_states_per_eV_per_atom_in_ranges_from_the_fermi_level": {"−1.5 to 0 eV": 0.33, "−0.3 to 0 eV": 0.41, "0 to 0.3 eV": 0.32, "0 to 1.5 eV": 0.57}, "shares_at_the_fermi_level_percent": {"Pt 5d": 30, "La 5d": 21, "B 2p": 13, "La 4f": 4, "Au 5d": 4, "the rest": 28}, "states_at_the_fermi_level_per_eV_per_atom_of_its_element": {"La 5d": 0.48, "La 4f": 0.087, "Pt 5d": 0.22, "Au 5d": 0.085, "B 2p": 0.3}}, "ground_state": {"method": "r²SCAN", "program": "our DFT code", "energy_above_hull_meV_per_atom": 0, "magnetic_order": "none"}, "notes_on_the_results": {"notes": ["Within 1.5 eV of the Fermi level the density of states, per eV and atom and averaged over about 0.1 eV, is highest (1.34) at the upper end of that range. Within 1.5 eV of the Fermi level it is lowest (0.24) at −0.50 eV."]}, "run_times": {"this_property": ["Our DFT code, r²SCAN single point with density of states (12 atoms, 320 k-points, 1,764-point k-mesh for the density of states): 22 s on 16 vCPUs (AMD EPYC)."]}}